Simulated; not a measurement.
{"formula": "Zr4Cu2S", "space_group": "C2/m", "property": "plasma frequency and Fermi velocity", "method": {"name": "r²SCAN", "program": "The DFT code and BoltzTraP2 26.3.1", "known_error": "In our tests on 28 metals, its plasma frequencies missed the measured ones by 13% in the median and were mostly too high, most of all in the magnets Fe and FeSn, at 1.7 and 2.6 times the measured."}, "notes": ["BoltzTraP2 interpolated the bands from 1130 irreducible k-points. The sums over the Fermi surface are at 300 K, without spin–orbit coupling. The plasma frequency is Drude's, unscreened. All electrons are taken to have one mean free path λ, which isn't calculated. Correlations that make electrons heavier are left out."], "values": {"plasma_frequency_eV": 2.89, "rms_fermi_velocity_1e5_m_per_s": 2.7, "resistivity_times_mean_free_path_1e-16_ohm_m2": 17.3, "lowest_plasma_frequency_eV": 2.37, "highest_plasma_frequency_eV": 3.42, "resistivity_times_mean_free_path_along_best_axis_1e-16_ohm_m2": 12.0, "resistivity_times_mean_free_path_along_worst_axis_1e-16_ohm_m2": 28.5}, "structure": {"cell": {"a": 11.276, "b": 3.602, "c": 7.933, "beta": 124.93}, "sites": [["Zr", "4i", 0.088, 0, 0.3771], ["Zr", "4i", 0.3196, 0, 0.9082], ["Cu", "4i", 0.382, 0, 0.3335], ["S", "2a", 0, 0, 0]], "relaxed_in": "r²SCAN", "starting_structure": "a calculated one from the Alexandria database"}, "ground_state": {"method": "r²SCAN", "program": "dft", "energy_above_hull_meV_per_atom": 35, "magnetic_order": "none"}, "notes_on_the_results": {"notes": ["The plasma frequency is 3.42 eV along b, 2.79 at 17° from c and 2.37 at 17° from the normal to the bc plane, with a root mean square of 2.89. On their own k-mesh, these sums have 0.83 states per eV and atom at the Fermi level.", "The resistivity times λ is 12.0 × 10⁻¹⁶ Ω m² along b, 18.0 at 7° from c and 28.5 at 7° from the normal to the bc plane, with a harmonic mean of 17.3."]}, "run_times": {"this_property": ["r²SCAN single point with band energies, 5 runs (7 atoms, 375 k-points): from 8 s (bands at 148 k-points) to 13 s (bands at 1,130 k-points) on 16 vCPUs (AMD EPYC), summing to 56 s.", "BoltzTraP2, band interpolation and Boltzmann transport, 3 runs (7 atoms, 6 bands): from 4 s (148 irreducible k-points) to 8 s (1,130 irreducible k-points) on 4 vCPUs (AMD EPYC), summing to 17 s.", "Together these used 16 vCPU-minutes."]}}